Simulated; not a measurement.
{"formula": "La5YIn3", "space_group": "P6_3/mcm", "property": "Bader charges", "method": {"name": "r²SCAN, with Bader's analysis of the density", "program": "our DFT code", "known_error": "In our tests on over 100 crystals, our DFT code's and VASP's mean charges of an element differed by 0.01 e in the median, and by about 0.3 e at most, in perchlorates, where our DFT code's match a calculation with all the electrons."}, "notes": ["Sites are numbered by element in the order of the structure's list, and are given only where an element's atoms differ by 0.05 e or more.", "A Bader charge is not an oxidation state: in a salt it's usually smaller, and in an alloy it also counts how the atoms share the space.", "Our own script averages the atoms' charges, and gives any maximum of the density on a bond between two like atoms of a non-metal or metalloid to those atoms.", "Electrons between the atoms, as in an electride, count as an atom's unless the density has a maximum there.", "The remaining notes are on the crystal's structure and ground state.", "r²SCAN can give a metal moments that are too large, or that the real one lacks, and can choose the wrong order."], "values": {"mean_charges_e": {"La": 0.87, "Y": 1.28, "In": -1.88}, "charges_of_unlike_sites_e": {"La1": 0.73, "La2": 0.97}, "mean_basin_volumes_Å3": {"La": 28.5, "Y": 22.2, "In": 41.9}}, "structure": {"cell": {"a": 9.725, "c": 7.094}, "sites": [["La", "4d", "1/3", "2/3", 0], ["La", "6g", 0.3414, 0, 0.25], ["Y", "2b", 0, 0, 0], ["In", "6g", 0.6808, 0, 0.25]], "relaxed_in": "r²SCAN", "starting_structure": "a calculated one from the Alexandria database"}, "ground_state": {"method": "r²SCAN", "program": "our DFT code", "energy_above_hull_meV_per_atom": 18, "magnetic_order": "ferromagnetic"}, "run_times": {"this_property": ["Our DFT code, r²SCAN single point with Bader charges (18 atoms, 175 k-points, spin-polarised): 76 s on 16 vCPUs (AMD EPYC)."]}}